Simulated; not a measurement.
{"formula": "AcPuO5", "space_group": "Immm", "property": "relaxed structure and formation energy", "method": {"name": "r²SCAN", "program": "dft", "known_error": "On compounds of Pa to Cm in our tests, with or without rVV10, it missed over 50 measured formation enthalpies by 0.07 to 0.08 eV per atom and 147 volumes by 2.2% on average."}, "notes": ["A learned potential took the relaxation's first steps, and DFT finished it. No distortion of lower symmetry was looked for, except any that an order of spins or orbitals brings, so the crystal may be unstable against one.", "The values with spin–orbit coupling rest on a further run, with no atom moved and the spins started along c. All the others leave it out. With Pa to Cm we haven't tested the coupling's effect on the formation energy against measurement, and it can differ much between functionals and between programs.", "The hull is built from a list of measured and predicted phases of these elements, in the same method. Most of those were relaxed by a learned potential and then loosely by DFT, which in a few left the potential's cell as it was.", "In our tests the cohesive energies of Th to Cm missed by up to 1 eV per atom.", "The density takes Pu's mass number as 244.", "A label such as O1 counts that element's sites, in the structure's order.", "The formation energy is relative to fcc Ac, distorted δ-Pu (not its usual form, antiferromagnetic in r²SCAN, unlike the real metal) and O₂ molecules.", "A partly filled 5f shell has several states in r²SCAN, and a calculation can end in one that is up to 0.1 eV per atom above the lowest, with another gap and another ranking of the magnetic orders.", "The moments on plutonium are the spins alone, without the orbital moment, which opposes the spin and is usually as large or larger. The real moments on plutonium, and their order, may be quite different, or they may vanish.", "Actinium and plutonium have no stable isotopes, so this crystal is radioactive.", "Its gap is called direct or indirect in the zone of the magnetic cell, which is twice as large as the crystal's primitive cell and folds its bands. r²SCAN puts the filled 5f levels of plutonium too high and the empty ones too low, so the real gap may be much wider than r²SCAN's, as it was by 1.5 to 2 eV in our tests of three dioxides.", "With spin–orbit coupling a gap in r²SCAN is usually too narrow, so it needn't be nearer the real one than the gap without.", "r²SCAN can choose the wrong magnetic order, or give one to a crystal that really has none."], "values": {"formation_energy_eV_per_atom": -2.896, "energy_above_hull_meV_per_atom": 41, "cohesive_energy_eV_per_atom": 5.89, "band_gap_eV": 1.62, "gap_is_direct": false, "least_direct_gap_eV": 1.73, "density_g_per_cm3": 7.32, "volume_Å3_per_atom": 17.86, "magnetic_order": "antiferromagnetic", "kind_of_order_is_decided_in_this_method": true, "net_moment_μB_per_formula_unit": 0.0, "formation_energy_with_spin_orbit_eV_per_atom": -2.978, "band_gap_with_spin_orbit_eV": 1.22, "dimensions_of_bonding": 3, "is_polar": false, "nearest_neighbours_Å": {"Pu–O": 1.87, "Ac–O": 2.49}, "neighbours": {"Ac": "6 O (2 at 2.49 and 4 at 2.53 Å) [AcO₆ octahedron, angles 67 to 113°; 2 more O at 3.39 Å]", "Pu": "6 O (2 at 1.87, 2 at 2.00 and 2 at 2.12 Å) [PuO₆ octahedron, uneven bonds]", "O1": "2 Pu at 2.12 Å (180° apart)", "O2": "1 Pu at 2.00 Å and 2 Ac at 2.53 Å", "O3": "1 Pu at 1.87 Å and 1 Ac at 2.49 Å"}, "shortest_distances_of_other_pairs_Å": {"Ac–Pu": 3.99}, "lowest_mixture_of_other_formulas": [{"formula": "AcPuO4", "space_group": "C2/c", "share_of_atoms": 0.857, "formation_energy_eV_per_atom": -3.421, "structure_is_from": "our own calculations"}, {"formula": "O2", "space_group": "C2/m", "share_of_atoms": 0.143, "formation_energy_eV_per_atom": -0.028, "structure_is_from": "the Materials Project"}], "energy_above_that_mixture_meV_per_atom": 41}, "structure": {"cell": {"a": 4.232, "b": 6.774, "c": 8.724}, "sites": [["Ac", "2a", 0, 0, 0], ["Pu", "2c", 0.5, 0.5, 0], ["O", "2d", 0.5, 0, 0.5], ["O", "4h", 0, 0.2951, 0.5], ["O", "4i", 0, 0, 0.2859]], "relaxed_in": "r²SCAN", "before_relaxation": {"source": "a guess, made by putting other elements into another crystal's structure, and relaxing or resizing it with learned potentials", "space_group": "Immm", "cell": {"a": 4.234, "b": 6.855, "c": 8.769}, "sites": [["Ac", "2a", 0, 0, 0], ["Pu", "2c", 0.5, 0.5, 0], ["O", "2d", 0.5, 0, 0.5], ["O", "4h", 0, 0.2937, 0.5], ["O", "4i", 0, 0, 0.2853]]}}, "notes_on_the_results": {"notes": ["Through its 6 O, Ac shares edges with 2 Ac, and corners with 6 Pu. Through its 6 O, Pu shares corners with 6 Ac and 2 Pu (Pu–O–Pu 180°).", "Another structure of this formula, one from Alexandria in space group C2/c, lies 29 meV per atom below the crystal. That structure has a formation energy of −2.924 eV per atom and 15.7 Å³ per atom, and is listed with 14 atoms in its primitive cell. On its own mesh of k-points, that structure's gap is 1.6 eV in r²SCAN (a full calculation may find another magnetic order, and a gap that differs by about 1 eV).", "The relaxed crystal is itself among the listed phases, one built by analogy with a form of AcNpO₅."]}, "run_times": {"relaxation_and_ground_state": ["The learned potential PET-OMat, first guess at the structure, which DFT may not use (7 atoms): 7 s on 4 vCPUs (Intel Xeon).", "r²SCAN single point, 11 runs: from 8 s (7 atoms, 80 k-points, light settings) to 61 s (7 atoms, 80 k-points, spin-polarised) on 4 vCPUs (Intel Xeon), summing to 5.5 min.", "r²SCAN single point, 5 runs (14 atoms, spin-polarised): from 10 s (40 k-points, light settings) to 33 s (54 k-points, light settings) on 16 vCPUs (Intel Xeon), summing to 1.7 min.", "r²SCAN relaxation (7 atoms, 80 k-points, spin-polarised, 6 steps): 1.8 min on 4 vCPUs (Intel Xeon).", "r²SCAN single point with band energies, 3 runs (14 atoms, 144 k-points, spin-polarised): from 28 s (bands at 47 k-points) to 33 s (bands at 107 k-points) on 16 vCPUs (Intel Xeon), summing to 91 s.", "r²SCAN single point with band energies (14 atoms, 30 k-points, bands at 13 k-points, spin-polarised): 68 s on 4 vCPUs (Intel Xeon).", "r²SCAN+SOC single point with band energies, 2 runs (14 atoms, 30 k-points): 2.0 min (bands at 13 k-points) and 20 min (with a search for the band edges over many further k-points) on 16 vCPUs (Intel Xeon).", "Together these used 7.4 vCPU-hours."]}}